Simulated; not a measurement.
{"series": "Responses to fields and strains: GaN with n Nd on cation sites, in a cell of 48 formula units, stress-free", "what_changes": "the number n", "about": "These values are gathered from the members' own records, and the series may have further members that aren't given here. A pair of members is compared in the methods that have both. The methods disagree on it if two put it in opposite orders, each by more than any stated margin, and it's otherwise too close to tell if one is within that margin. Signs are counted likewise. A percentage is null where the mean size is within the margin. Agreement between methods doesn't show that they're right.", "quantities": [{"quantity": "the wurtzite phase's static permittivity along c", "methods_and_checks": ["DFT, for one domain at 0 K, from structures that the learned potential PET-MAD proposed. Each functional has its own relaxations. Against measurements, the static permittivity of stress-free cells in r²SCAN+rVV10 had errors of +0 to +1% (2 values) in GaN."], "members": [{"member": "n = 0 (Ga48N48)", "r²SCAN+rVV10": 10.54, "r²SCAN": 10.63, "PBEsol": 11.19, "LDA": 10.7, "HSE06": 10.28}, {"member": "n = 2 (Ga46Nd2N48)", "r²SCAN+rVV10": 11.16, "r²SCAN": 11.25, "PBEsol": 11.83, "LDA": 11.34, "HSE06": 10.86}, {"member": "n = 4 (Ga44Nd4N48)", "r²SCAN+rVV10": 11.91, "r²SCAN": 12.02, "PBEsol": 12.64, "LDA": 12.13, "HSE06": 11.59}, {"member": "n = 8 (Ga40Nd8N48)", "r²SCAN+rVV10": 13.3, "r²SCAN": 13.43, "PBEsol": 14.1, "LDA": 13.57, "HSE06": 12.94}, {"member": "n = 12 (Ga36Nd12N48)", "r²SCAN+rVV10": 14.82, "r²SCAN": 14.95, "PBEsol": 15.69, "LDA": 15.16, "HSE06": 14.35}, {"member": "n = 16 (Ga32Nd16N48)", "r²SCAN+rVV10": 16.5, "r²SCAN": 16.76, "PBEsol": 17.46, "LDA": 16.75, "HSE06": 16.32}], "agreement": {"margin": 0.05, "all methods": {"on_each_member's_sign": {"agree": 6, "disagree": 0}, "on_each_pair's_order": {"agree": 15, "disagree": 0}}, "r²SCAN against r²SCAN+rVV10": {"on_each_member's_sign": {"agree": 6, "disagree": 0}, "on_each_pair's_order": {"agree": 15, "disagree": 0}, "mean_difference": 0.135, "mean_absolute_difference_as_percent_of_the_mean_size": 1.0, "mean_absolute_difference_in_changes_between_members_as_percent_of_their_mean_size": 2.3}, "PBEsol against r²SCAN+rVV10": {"on_each_member's_sign": {"agree": 6, "disagree": 0}, "on_each_pair's_order": {"agree": 15, "disagree": 0}, "mean_difference": 0.78, "mean_absolute_difference_as_percent_of_the_mean_size": 6.0, "mean_absolute_difference_in_changes_between_members_as_percent_of_their_mean_size": 5.3}, "LDA against r²SCAN+rVV10": {"on_each_member's_sign": {"agree": 6, "disagree": 0}, "on_each_pair's_order": {"agree": 15, "disagree": 0}, "mean_difference": 0.237, "mean_absolute_difference_as_percent_of_the_mean_size": 1.8, "mean_absolute_difference_in_changes_between_members_as_percent_of_their_mean_size": 2.8}, "HSE06 against r²SCAN+rVV10": {"on_each_member's_sign": {"agree": 6, "disagree": 0}, "on_each_pair's_order": {"agree": 15, "disagree": 0}, "mean_difference": -0.315, "mean_absolute_difference_as_percent_of_the_mean_size": 2.4, "mean_absolute_difference_in_changes_between_members_as_percent_of_their_mean_size": 4.2}}}, {"quantity": "the wurtzite phase's e33, in C/m²", "methods_and_checks": ["DFT, for one domain at 0 K, from structures that the learned potential PET-MAD proposed. Each functional has its own relaxations. This quantity wasn't checked against measurements in GaN."], "members": [{"member": "n = 0 (Ga48N48)", "r²SCAN+rVV10": 0.79, "r²SCAN": 0.73, "PBEsol": 0.75, "LDA": 0.81, "HSE06": 0.77}, {"member": "n = 2 (Ga46Nd2N48)", "r²SCAN+rVV10": 0.85, "r²SCAN": 0.78, "PBEsol": 0.82, "LDA": 0.89, "HSE06": 0.84}, {"member": "n = 4 (Ga44Nd4N48)", "r²SCAN+rVV10": 0.96, "r²SCAN": 0.9, "PBEsol": 0.97, "LDA": 1.04, "HSE06": 0.96}, {"member": "n = 8 (Ga40Nd8N48)", "r²SCAN+rVV10": 1.02, "r²SCAN": 0.96, "PBEsol": 1.07, "LDA": 1.13, "HSE06": 1.04}, {"member": "n = 12 (Ga36Nd12N48)", "r²SCAN+rVV10": 1.15, "r²SCAN": 1.09, "PBEsol": 1.25, "LDA": 1.3, "HSE06": 1.18}, {"member": "n = 16 (Ga32Nd16N48)", "r²SCAN+rVV10": 1.23, "r²SCAN": 1.17, "PBEsol": 1.36, "LDA": 1.39, "HSE06": 1.28}], "agreement": {"margin": 0.015, "all methods": {"on_each_member's_sign": {"agree": 6, "disagree": 0}, "on_each_pair's_order": {"agree": 15, "disagree": 0}}, "r²SCAN against r²SCAN+rVV10": {"on_each_member's_sign": {"agree": 6, "disagree": 0}, "on_each_pair's_order": {"agree": 15, "disagree": 0}, "mean_difference": -0.0617, "mean_absolute_difference_as_percent_of_the_mean_size": 6.2, "mean_absolute_difference_in_changes_between_members_as_percent_of_their_mean_size": 1.6}, "PBEsol against r²SCAN+rVV10": {"on_each_member's_sign": {"agree": 6, "disagree": 0}, "on_each_pair's_order": {"agree": 15, "disagree": 0}, "mean_difference": 0.0367, "mean_absolute_difference_as_percent_of_the_mean_size": 6.0, "mean_absolute_difference_in_changes_between_members_as_percent_of_their_mean_size": 40.5}, "LDA against r²SCAN+rVV10": {"on_each_member's_sign": {"agree": 6, "disagree": 0}, "on_each_pair's_order": {"agree": 15, "disagree": 0}, "mean_difference": 0.0933, "mean_absolute_difference_as_percent_of_the_mean_size": 9.3, "mean_absolute_difference_in_changes_between_members_as_percent_of_their_mean_size": 33.5}, "HSE06 against r²SCAN+rVV10": {"on_each_member's_sign": {"agree": 6, "disagree": 0}, "on_each_pair's_order": {"agree": 15, "disagree": 0}, "mean_difference": 0.0117, "mean_absolute_difference_as_percent_of_the_mean_size": 2.2, "mean_absolute_difference_in_changes_between_members_as_percent_of_their_mean_size": 15.5}}}, {"quantity": "the wurtzite phase's d33 with its plane clamped, in pm/V", "methods_and_checks": ["DFT, for one domain at 0 K, from structures that the learned potential PET-MAD proposed. Each functional has its own relaxations. This quantity wasn't checked against measurements in GaN."], "members": [{"member": "n = 0 (Ga48N48)", "r²SCAN+rVV10": 1.96, "r²SCAN": 1.82, "PBEsol": 1.96, "LDA": 1.98, "HSE06": 1.92}, {"member": "n = 2 (Ga46Nd2N48)", "r²SCAN+rVV10": 2.3, "r²SCAN": 2.15, "PBEsol": 2.37, "LDA": 2.39, "HSE06": 2.29}, {"member": "n = 4 (Ga44Nd4N48)", "r²SCAN+rVV10": 2.85, "r²SCAN": 2.69, "PBEsol": 3.07, "LDA": 3.06, "HSE06": 2.87}, {"member": "n = 8 (Ga40Nd8N48)", "r²SCAN+rVV10": 3.49, "r²SCAN": 3.32, "PBEsol": 3.94, "LDA": 3.87, "HSE06": 3.59}, {"member": "n = 12 (Ga36Nd12N48)", "r²SCAN+rVV10": 4.44, "r²SCAN": 4.26, "PBEsol": 5.21, "LDA": 5.06, "HSE06": 4.6}, {"member": "n = 16 (Ga32Nd16N48)", "r²SCAN+rVV10": 5.48, "r²SCAN": 5.28, "PBEsol": 6.47, "LDA": 6.18, "HSE06": 5.74}], "agreement": {"margin": 0.05, "all methods": {"on_each_member's_sign": {"agree": 6, "disagree": 0}, "on_each_pair's_order": {"agree": 15, "disagree": 0}}, "r²SCAN against r²SCAN+rVV10": {"on_each_member's_sign": {"agree": 6, "disagree": 0}, "on_each_pair's_order": {"agree": 15, "disagree": 0}, "mean_difference": -0.167, "mean_absolute_difference_as_percent_of_the_mean_size": 4.9, "mean_absolute_difference_in_changes_between_members_as_percent_of_their_mean_size": 1.6}, "PBEsol against r²SCAN+rVV10": {"on_each_member's_sign": {"agree": 6, "disagree": 0}, "on_each_pair's_order": {"agree": 15, "disagree": 0}, "mean_difference": 0.417, "mean_absolute_difference_as_percent_of_the_mean_size": 12.2, "mean_absolute_difference_in_changes_between_members_as_percent_of_their_mean_size": 29.5}, "LDA against r²SCAN+rVV10": {"on_each_member's_sign": {"agree": 6, "disagree": 0}, "on_each_pair's_order": {"agree": 15, "disagree": 0}, "mean_difference": 0.337, "mean_absolute_difference_as_percent_of_the_mean_size": 9.8, "mean_absolute_difference_in_changes_between_members_as_percent_of_their_mean_size": 20.9}, "HSE06 against r²SCAN+rVV10": {"on_each_member's_sign": {"agree": 6, "disagree": 0}, "on_each_pair's_order": {"agree": 15, "disagree": 0}, "mean_difference": 0.0817, "mean_absolute_difference_as_percent_of_the_mean_size": 2.9, "mean_absolute_difference_in_changes_between_members_as_percent_of_their_mean_size": 8.5}}}, {"quantity": "the wurtzite phase's thickness coupling kt², in %", "methods_and_checks": ["DFT, for one domain at 0 K, from structures that the learned potential PET-MAD proposed. Each functional has its own relaxations. This quantity wasn't checked against measurements in GaN."], "members": [{"member": "n = 0 (Ga48N48)", "r²SCAN+rVV10": 1.6, "r²SCAN": 1.4, "PBEsol": 1.5, "LDA": 1.7, "HSE06": 1.6}, {"member": "n = 2 (Ga46Nd2N48)", "r²SCAN+rVV10": 1.9, "r²SCAN": 1.7, "PBEsol": 1.8, "LDA": 2.1, "HSE06": 2.0}, {"member": "n = 4 (Ga44Nd4N48)", "r²SCAN+rVV10": 2.5, "r²SCAN": 2.2, "PBEsol": 2.6, "LDA": 2.9, "HSE06": 2.6}, {"member": "n = 8 (Ga40Nd8N48)", "r²SCAN+rVV10": 2.9, "r²SCAN": 2.6, "PBEsol": 3.3, "LDA": 3.5, "HSE06": 3.1}, {"member": "n = 12 (Ga36Nd12N48)", "r²SCAN+rVV10": 3.7, "r²SCAN": 3.4, "PBEsol": 4.5, "LDA": 4.7, "HSE06": 4.1}, {"member": "n = 16 (Ga32Nd16N48)", "r²SCAN+rVV10": 4.4, "r²SCAN": 4.0, "PBEsol": 5.4, "LDA": 5.5, "HSE06": 4.8}], "agreement": {"margin": 0.15, "all methods": {"on_each_member's_sign": {"agree": 6, "disagree": 0}, "on_each_pair's_order": {"agree": 15, "disagree": 0}}, "r²SCAN against r²SCAN+rVV10": {"on_each_member's_sign": {"agree": 6, "disagree": 0}, "on_each_pair's_order": {"agree": 15, "disagree": 0}, "mean_difference": -0.283, "mean_absolute_difference_as_percent_of_the_mean_size": 10.0, "mean_absolute_difference_in_changes_between_members_as_percent_of_their_mean_size": 6.6}, "PBEsol against r²SCAN+rVV10": {"on_each_member's_sign": {"agree": 6, "disagree": 0}, "on_each_pair's_order": {"agree": 15, "disagree": 0}, "mean_difference": 0.35, "mean_absolute_difference_as_percent_of_the_mean_size": 14.7, "mean_absolute_difference_in_changes_between_members_as_percent_of_their_mean_size": 42.9}, "LDA against r²SCAN+rVV10": {"on_each_member's_sign": {"agree": 6, "disagree": 0}, "on_each_pair's_order": {"agree": 15, "disagree": 0}, "mean_difference": 0.567, "mean_absolute_difference_as_percent_of_the_mean_size": 20.0, "mean_absolute_difference_in_changes_between_members_as_percent_of_their_mean_size": 38.4}, "HSE06 against r²SCAN+rVV10": {"on_each_member's_sign": {"agree": 6, "disagree": 0}, "on_each_pair's_order": {"agree": 15, "disagree": 0}, "mean_difference": 0.2, "mean_absolute_difference_as_percent_of_the_mean_size": 7.1, "mean_absolute_difference_in_changes_between_members_as_percent_of_their_mean_size": 15.2}}}, {"quantity": "the wurtzite phase's C33, in GPa", "methods_and_checks": ["DFT, for one domain at 0 K, from structures that the learned potential PET-MAD proposed. Each functional has its own relaxations. Against measurements, the stiffness of stress-free cells in r²SCAN+rVV10 had errors of −2 to +5% (5 values) in GaN."], "members": [{"member": "n = 0 (Ga48N48)", "r²SCAN+rVV10": 404.0, "r²SCAN": 399.0, "PBEsol": 382.0, "LDA": 409.0, "HSE06": 401.0}, {"member": "n = 2 (Ga46Nd2N48)", "r²SCAN+rVV10": 369.0, "r²SCAN": 365.0, "PBEsol": 347.0, "LDA": 372.0, "HSE06": 366.0}, {"member": "n = 4 (Ga44Nd4N48)", "r²SCAN+rVV10": 338.0, "r²SCAN": 333.0, "PBEsol": 316.0, "LDA": 339.0, "HSE06": 335.0}, {"member": "n = 8 (Ga40Nd8N48)", "r²SCAN+rVV10": 292.0, "r²SCAN": 288.0, "PBEsol": 272.0, "LDA": 291.0, "HSE06": 289.0}, {"member": "n = 12 (Ga36Nd12N48)", "r²SCAN+rVV10": 258.0, "r²SCAN": 255.0, "PBEsol": 240.0, "LDA": 257.0, "HSE06": 256.0}, {"member": "n = 16 (Ga32Nd16N48)", "r²SCAN+rVV10": 225.0, "r²SCAN": 222.0, "PBEsol": 210.0, "LDA": 225.0, "HSE06": 223.0}], "agreement": {"margin": 1.5, "all methods": {"on_each_member's_sign": {"agree": 6, "disagree": 0}, "on_each_pair's_order": {"agree": 15, "disagree": 0}}, "r²SCAN against r²SCAN+rVV10": {"on_each_member's_sign": {"agree": 6, "disagree": 0}, "on_each_pair's_order": {"agree": 15, "disagree": 0}, "mean_difference": -4.0, "mean_absolute_difference_as_percent_of_the_mean_size": 1.3, "mean_absolute_difference_in_changes_between_members_as_percent_of_their_mean_size": 1.3}, "PBEsol against r²SCAN+rVV10": {"on_each_member's_sign": {"agree": 6, "disagree": 0}, "on_each_pair's_order": {"agree": 15, "disagree": 0}, "mean_difference": -19.8, "mean_absolute_difference_as_percent_of_the_mean_size": 6.3, "mean_absolute_difference_in_changes_between_members_as_percent_of_their_mean_size": 3.8}, "LDA against r²SCAN+rVV10": {"on_each_member's_sign": {"agree": 6, "disagree": 0}, "on_each_pair's_order": {"agree": 15, "disagree": 0}, "mean_difference": 1.17, "mean_absolute_difference_as_percent_of_the_mean_size": 0.6, "mean_absolute_difference_in_changes_between_members_as_percent_of_their_mean_size": 3.4}, "HSE06 against r²SCAN+rVV10": {"on_each_member's_sign": {"agree": 6, "disagree": 0}, "on_each_pair's_order": {"agree": 15, "disagree": 0}, "mean_difference": -2.67, "mean_absolute_difference_as_percent_of_the_mean_size": 0.8, "mean_absolute_difference_in_changes_between_members_as_percent_of_their_mean_size": 0.6}}}]}